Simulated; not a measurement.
{"formula": "ScMn6Sn2Ge4", "space_group": "P6/mmm", "property": "orbital make-up of the electronic states", "method": {"name": "r²SCAN, with Löwdin's projections of the states", "program": "our DFT code", "known_error": "In our tests on 61 crystals, our DFT code and VASP agreed within 0.05 eV on a centre and 1 point on a share nine times in ten, but another choice of orbitals often changes a share by 10 to 60% of itself, and typically moves a centre by 0.1 eV, or by 0.3 for an early metal's d and 0.7 for a metal's p."}, "notes": ["Our DFT code projects the states on free atoms' orbitals, made orthogonal by Löwdin's method, and our own script averages over energy, so counts and shares are approximate.", "A shell's centre is the mean energy of the middle 80% of its filled states, over all its element's atoms, and its marks are the means around their 10% and 90% points. Its count includes its share of the bonds, so a formally empty shell has one too.", "Energies are from the Fermi level, and states are counted down to −12 eV, or −17 for Sc 3d, Sn 5s, Sn 5p, Ge 4s and Ge 4p. A shell may have gaps between its marks, so its centre is a mean and needn't be a level. Weight in a distant band can pull a mark far out, and the centre too.", "Densities of states are of both spins, and are converged to about 5%, except beside narrow peaks and in dips. Those at the Fermi level are averaged over about 0.1 eV, so beside a steep edge they take in its tail.", "The rest of the states lies in shells that aren't named, such as most elements' outer s, or in no orbital, as between the atoms. Most metals' empty p shells aren't projected on, so their neighbours' counts and shares take in part of that weight.", "The d shell of Sc is wide enough to take in part of the neighbours' states, so its weight in the filled states and at the Fermi level can be too high.", "These states are calculated without spin–orbit coupling, which would split Sn 5p.", "The remaining notes are on the crystal's structure and ground state.", "r²SCAN puts grey tin, the reference for Sn, about 0.1 eV per atom too far below white tin, the metal (against the real difference in Mehl et al., arXiv:2010.07168). So a metal's formation energy can be about 0.1 eV too high for each Sn atom, as our fit to measured intermetallics also finds, with a wide scatter. That changes its energy above the hull only where elemental Sn is a competing phase.", "r²SCAN can give a metal moments that are too large, or that the real one lacks, and can choose the wrong order."], "values": {"filled_shells": {"Sc 3d": {"electrons_per_atom": 2.0, "centre_eV": -2.11, "lower_mark_eV": -7.0, "upper_mark_eV": -0.4}, "Mn 3d": {"electrons_per_atom": 5.9, "centre_eV": -2.13, "lower_mark_eV": -4.2, "upper_mark_eV": -0.7}, "Sn 5s": {"electrons_per_atom": 1.4, "centre_eV": -7.84, "lower_mark_eV": -11.1, "upper_mark_eV": -3.0}, "Sn 5p": {"electrons_per_atom": 2.7, "centre_eV": -4.05, "lower_mark_eV": -9.0, "upper_mark_eV": -1.2}, "Ge 4s": {"electrons_per_atom": 1.5, "centre_eV": -8.94, "lower_mark_eV": -11.0, "upper_mark_eV": -4.3}, "Ge 4p": {"electrons_per_atom": 3.1, "centre_eV": -3.39, "lower_mark_eV": -6.7, "upper_mark_eV": -1.0}}, "states_at_the_fermi_level_per_eV_per_atom": 0.37, "mean_states_per_eV_per_atom_in_ranges_from_the_fermi_level": {"−1.5 to 0 eV": 0.86, "−0.3 to 0 eV": 0.36, "0 to 0.3 eV": 0.47, "0 to 1.5 eV": 0.52}, "shares_at_the_fermi_level_percent": {"Mn 3d": 63, "Ge 4p": 12, "Sn 5p": 9, "Sc 3d": 8, "Ge 4s": 2, "the rest": 5}, "states_at_the_fermi_level_per_eV_per_atom_of_its_element": {"Sc 3d": 0.38, "Mn 3d": 0.51, "Sn 5s": 0.011, "Sn 5p": 0.23, "Ge 4s": 0.024, "Ge 4p": 0.14}}, "structure": {"cell": {"a": 5.185, "c": 8.585}, "sites": [["Sc", "1a", 0, 0, 0], ["Mn", "6i", 0.5, 0, 0.2353], ["Sn", "2d", "1/3", "2/3", 0.5], ["Ge", "2c", "1/3", "2/3", 0], ["Ge", "2e", 0, 0, 0.3204]], "relaxed_in": "r²SCAN", "starting_structure": "a calculated one from the Open Quantum Materials Database"}, "ground_state": {"method": "r²SCAN", "program": "our DFT code", "energy_above_hull_meV_per_atom": 63, "magnetic_order": "antiferromagnetic"}, "notes_on_the_results": {"notes": ["Within 1.5 eV of the Fermi level the density of states, per eV and atom and averaged over about 0.1 eV, is highest (1.38) at the lower end of that range. Within 1.5 eV of the Fermi level it is lowest (0.32) at +1.00 eV."]}, "run_times": {"this_property": ["Our DFT code, r²SCAN single point with density of states (26 atoms, 192 k-points, 900-point k-mesh for the density of states, spin-polarised): 95 s on 16 vCPUs (Intel Xeon)."]}}